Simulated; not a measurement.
{"formula": "Co3Al9Si", "space_group": "P6_3/mmc", "property": "Bader charges", "method": {"name": "r²SCAN, with Bader's analysis of the density", "program": "our DFT code", "known_error": "In our tests on over 100 crystals, our DFT code's and VASP's mean charges of an element differed by 0.01 e in the median, and by about 0.3 e at most, in perchlorates, where our DFT code's match a calculation with all the electrons."}, "notes": ["Sites are numbered by element in the order of the structure's list, and are given only where an element's atoms differ by 0.05 e or more.", "A Bader charge is not an oxidation state: in a salt it's usually smaller, and in an alloy it also counts how the atoms share the space.", "Our own script averages the atoms' charges, and gives any maximum of the density on a bond between two like atoms of a non-metal or metalloid to those atoms.", "Electrons between the atoms, as in an electride, count as an atom's unless the density has a maximum there.", "The remaining notes are on the crystal's structure and ground state.", "r²SCAN puts the magnetic metals Cr, Fe and Co too low in energy beside many of their compounds, so one that has been made can seem unstable, most of all where that element is among its competing phases."], "structure": {"cell": {"a": 7.39, "c": 7.389}, "sites": [["Co", "6h", 0.1209, 0.2418, 0.25], ["Al", "6h", 0.4594, 0.9188, 0.25], ["Al", "12k", 0.2021, 0.4042, 0.5625], ["Si", "2a", 0, 0, 0]], "relaxed_in": "r²SCAN", "starting_structure": "a guess, made by putting other elements into another crystal's structure, and relaxing or resizing it with learned potentials"}, "values": {"mean_charges_e": {"Co": -3.32, "Al": 1.2, "Si": -0.87}, "charges_of_unlike_sites_e": {"Al1": 1.34, "Al2": 1.13}, "mean_basin_volumes_Å3": {"Co": 23.6, "Al": 9.8, "Si": 15.4}}, "ground_state": {"method": "r²SCAN", "program": "our DFT code", "energy_above_hull_meV_per_atom": 8, "magnetic_order": "none"}, "run_times": {"this_property": ["Our DFT code, r²SCAN single point with Bader charges (26 atoms, 7×7×7 k-mesh): 45 s on 16 vCPUs (AMD EPYC)."]}}